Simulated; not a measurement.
{"formula": "Ba6Te3SeS2", "space_group": "C2/m", "property": "relaxed structure and formation energy", "method": {"name": "r²SCAN+rVV10", "program": "dft", "known_error": "On compounds with a large volume per atom in our tests, it missed measured formation enthalpies by 0.06 eV per atom and volumes by 1.7% on average. Its competing phases and elements may have used one too. Put on one zero, their energies agreed within 0.13 meV per atom in nine of ten, but about one magnetic run in fifty ended in another state."}, "notes": ["A learned potential took the relaxation's first steps, and DFT finished it. No distortion of lower symmetry was looked for, except any that an order of spins or orbitals brings, so the crystal may be unstable against one.", "The values with spin–orbit coupling rest on a further run, with no atom moved. All the others leave it out.", "The hull is built from a list of measured and predicted phases of these elements, in the same method. Most of those were relaxed by a learned potential and then loosely by DFT, which in a few left the potential's cell as it was.", "A label such as Ba1 counts that element's sites, in the structure's order.", "Our list of phases has no other structure of this formula, so none was compared.", "The gap in r²SCAN+rVV10 is typically 20 to 30% too narrow, by our tests.", "With spin–orbit coupling a gap in r²SCAN+rVV10 is usually too narrow, so it needn't be nearer the real one than the gap without."], "structure": {"cell": {"a": 8.233, "b": 14.259, "c": 8.277, "beta": 109.37}, "sites": [["Ba", "4i", 0.2376, 0, 0.729], ["Ba", "8j", 0.246, 0.3306, 0.73], ["Te", "2a", 0, 0, 0], ["Te", "4g", 0, 0.3351, 0], ["Se", "2d", 0, 0.5, 0.5], ["S", "4h", 0, 0.167, 0.5]], "relaxed_in": "r²SCAN+rVV10", "before_relaxation": {"source": "a calculated one from the Alexandria database", "space_group": "C2/m", "cell": {"a": 8.316, "b": 14.403, "c": 8.376, "beta": 109.33}, "sites": [["Ba", "4i", 0.2377, 0, 0.7298], ["Ba", "8j", 0.2463, 0.3305, 0.7304], ["Te", "2a", 0, 0, 0], ["Te", "4g", 0, 0.3349, 0], ["Se", "2d", 0, 0.5, 0.5], ["S", "4h", 0, 0.1669, 0.5]]}}, "values": {"formation_energy_eV_per_atom": -2.246, "energy_above_hull_meV_per_atom": 26, "cohesive_energy_eV_per_atom": 4.72, "band_gap_eV": 1.91, "gap_is_direct": false, "least_direct_gap_eV": 2.23, "density_g_per_cm3": 4.89, "volume_Å3_per_atom": 38.19, "magnetic_order": "none", "formation_energy_with_spin_orbit_eV_per_atom": -2.243, "band_gap_with_spin_orbit_eV": 1.68, "least_direct_gap_with_spin_orbit_eV": 2.09, "dimensions_of_bonding": 3, "is_polar": false, "nearest_neighbours_Å": {"Ba–S": 3.26, "Ba–Se": 3.31, "Ba–Te": 3.43}, "neighbours": {"Ba1": "2 S at 3.26 Å, 1 Se at 3.31 Å and 3 Te (1 at 3.43 and 2 at 3.47 Å) [BaS₂SeTe₃ octahedron, angles 85 to 94°]", "Ba2": "2 S at 3.26 Å, 1 Se at 3.32 Å and 3 Te (1 at 3.44 and 2 at 3.48 Å) [BaS₂SeTe₃ octahedron, angles 86 to 94°]", "Te1": "6 Ba (2 at 3.43 and 4 at 3.48 Å)", "Te2": "6 Ba (2 at 3.44, 2 at 3.47 and 2 at 3.48 Å)", "Se": "6 Ba (2 at 3.31 and 4 at 3.32 Å)", "S": "6 Ba at 3.26 Å"}, "lowest_mixture_of_other_formulas": [{"formula": "BaTe", "space_group": "Fm-3m", "share_of_atoms": 0.5, "formation_energy_eV_per_atom": -2.114, "structure_is_from": "the Materials Project"}, {"formula": "BaS", "space_group": "Fm-3m", "share_of_atoms": 0.333, "formation_energy_eV_per_atom": -2.448, "structure_is_from": "the Materials Project"}, {"formula": "BaSe", "space_group": "Fm-3m", "share_of_atoms": 0.167, "formation_energy_eV_per_atom": -2.395, "structure_is_from": "the Materials Project"}], "energy_above_that_mixture_meV_per_atom": 26}, "notes_on_the_results": {"notes": ["Through its 3 Te, 1 Se and 2 S, each Ba shares edges with 12 Ba, and corners with 6 Ba (Ba–S/Se/Te–Ba 178 to 180°).", "The formation energy is relative to bcc Ba, trigonal Te, trigonal Se and orthorhombic S₈.", "No moments survive from a start with parallel spins.", "The band gap is indirect, from Γ to the zone-boundary point k = (0.5, 0.5, −0.5). The least direct gap lies at the zone-boundary point k = (0, 1, 0). Here k is in the reciprocal axes of the conventional cell."]}, "run_times": {"relaxation_and_ground_state": ["The learned potential PET-MAD, first guess at the structure, which DFT may not use (12 atoms): 16 s on 4 vCPUs (Intel Xeon).", "r²SCAN+rVV10 single point, 2 runs (12 atoms): 14 s (16 k-points) and 24 s (3×3×3 k-mesh, spin-polarised) on 4 vCPUs (AMD EPYC).", "r²SCAN+rVV10 relaxation, 2 runs (12 atoms): 14 s (3×3×3 k-mesh, 5 steps) and 16 s (100 k-points, 2 steps) on 16 vCPUs (AMD EPYC).", "r²SCAN+rVV10 single point with band energies, 3 runs (12 atoms, 3×3×3 k-mesh): from 12 s (bands at 34 k-points) to 14 s (bands at 75 k-points) on 16 vCPUs (AMD EPYC), summing to 39 s.", "r²SCAN+rVV10+SOC single point with band energies, 2 runs (12 atoms, 16 k-points): 15 s (bands at 11 k-points) and 23 s (with a search for the band edges over many further k-points) on 16 vCPUs (AMD EPYC).", "Together these used 32 vCPU-minutes."]}}